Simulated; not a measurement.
{"formula": "RbSbSeO6", "space_group": "P312", "property": "refractive index and optical absorption", "method": {"name": "r²SCAN by independent particles, moved to HSE06's gap, without excitons, local fields, phonons or spin–orbit coupling", "program": "dft", "known_error": "In our tests on 54 crystals with direct gaps over 1.2 eV, it missed the refractive index measured below the gap by 3% on average, while Abbe numbers were about a quarter too high, and absorption near the edge was often only half the measured."}, "notes": ["If p, d or f levels of Sb form a band edge, spin–orbit coupling mixes them, which can brighten a weak or forbidden transition, though not one that parity forbids, and can shrink the spread between polarisations.", "The remaining notes are on the crystal's structure and ground state.", "The gap in r²SCAN is typically 20 to 30% too narrow, by our tests."], "structure": {"cell": {"a": 5.065, "c": 6.396}, "sites": [["Rb", "1a", 0, 0, 0], ["Sb", "1d", "1/3", "2/3", 0.5], ["Se", "1f", "2/3", "1/3", 0.5], ["O", "6l", 0.3941, 0.0267, 0.3343]], "relaxed_in": "r²SCAN", "starting_structure": "a calculated one from the Alexandria database"}, "values": {"refractive_index_at_long_wavelengths": 1.74, "electronic_permittivity": 3.02, "refractive_index_at_589_nm": 1.76, "refractive_index_at_589_nm_by_polarisation": {"across c": 1.79, "along c": 1.71}, "birefringence_at_long_wavelengths": 0.071, "birefringence_at_589_nm": 0.078, "abbe_number": 40, "onset_of_direct_absorption_at_1_per_μm_eV": 4.9, "onset_above_band_gap_eV": 0.53, "onset_of_direct_absorption_at_10_per_μm_eV": 5.3, "direct_absorption_at_589_nm_per_μm": 0, "efficiency_of_an_ideal_solar_cell_0.5_μm_thick_by_direct_absorption_percent": 0.0}, "ground_state": {"method": "r²SCAN", "program": "dft", "energy_above_hull_meV_per_atom": 64, "magnetic_order": "none"}, "notes_on_the_results": {"notes": ["Every transition is moved up by 1.17 eV, which makes the least direct gap 4.49 eV, as in HSE06. The band gap in HSE06 is 4.37 eV, and without phonons nothing is absorbed between the two.", "The transition across r²SCAN's least direct gap, at Γ, is weak: its Kane energy 2|p|²/m is 0.05 eV, as a mean over polarisations (0.07 across c and 0.00 along c). That is summed over the 2 transitions within about 0.03 eV of the lowest. The first transition at that point whose mean Kane energy is 1 eV or more lies 0.56 eV higher.", "Direct absorption that is under 1 per μm, but can still matter in a thick piece, begins at the least direct gap of 4.49 eV.", "Some polarisation reaches 1 per μm at 4.85 eV, and at 5.04 eV all of them do, a spread of 0.19 eV. By axis, it is first reached at 4.85 eV across c and 5.04 eV along c.", "Up to 11 eV, the mean ε₂, smoothed by 0.1 eV, has 6 peaks, of which the lowest in energy and the most prominent are 1.7 at 5.6 eV, 1.8 at 6.2 eV, 1.8 at 7.8 eV and 6.2 at 10.7 eV.", "The onsets share the error of HSE06's gap. In our tests on crystals other than halides to which it gave 4 to 6 eV, HSE06 missed 14 measured band gaps by 0.4 eV on average, nearly always too narrow, and 28 edges of absorption by as much, either way."]}, "run_times": {"this_property": ["HSE06 single point with band energies (9 atoms, 48 k-points, bands at 3 k-points): 12 s on 16 vCPUs (Intel Xeon).", "r²SCAN single point with independent-particle optics (9 atoms, 150 k-points, 75-point k-mesh for the optics, 68 bands, k·p interpolation between the k-points): 36 s on 4 vCPUs (Intel Xeon).", "r²SCAN single point with independent-particle optics (9 atoms, 150 k-points, 1 k-point for the optics, 16 empty bands): 17 s on 4 vCPUs (Intel Xeon).", "Together these used 6.7 vCPU-minutes."]}}